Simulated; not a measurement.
{"formula": "Hf3CoB7", "space_group": "Cmcm", "property": "electric field gradients and quadrupole couplings", "method": {"name": "r²SCAN", "program": "dft", "known_error": "In our tests on 74 crystals, 83 quadrupole couplings of various elements lay typically 10% from the measured ones, and within 25% four times in five, though small ones can be far off."}, "notes": ["The gradients are for atoms at rest. Vzz is the tensor's principal value of largest size. A coupling is the size of eQVzz/h, for the isotope's tabulated quadrupole moment Q (Stone, IAEA, INDC(NDS)-0833, 2021). A site's number counts its element's sites in the structure's order.", "Spin–orbit coupling is left out, which can move the gradients at and beside Hf. In our tests it moved some heavy elements' by next to nothing, and Bi's in Bi₂Se₃ by over half.", "The remaining notes are on the crystal's structure and ground state.", "r²SCAN puts the magnetic metals Cr, Fe and Co too low in energy beside many of their compounds, so one that has been made can seem unstable, most of all where that element is among its competing phases."], "caution": "Some of these results are doubtful; see the notes after them.", "values": {"sites": {"Hf1": {"Vzz_1e21_V_per_m2": -5.95, "asymmetry": 0.72, "isotope": "177Hf", "quadrupole_coupling_size_MHz": 485, "highest_NQR_line_MHz": 98.1}, "Hf2": {"Vzz_1e21_V_per_m2": -5.26, "asymmetry": 0.48, "isotope": "177Hf", "quadrupole_coupling_size_MHz": 429, "highest_NQR_line_MHz": 89.7}, "Co": {"Vzz_1e21_V_per_m2": 4.47, "asymmetry": 0.67, "isotope": "59Co", "quadrupole_coupling_size_MHz": 45.4, "highest_NQR_line_MHz": 9.27}, "B1": {"Vzz_1e21_V_per_m2": -0.69, "asymmetry": 0.29, "Vzz_axis": "along c", "isotope": "11B", "quadrupole_coupling_size_MHz": 0.681, "highest_NQR_line_MHz": 0.345}, "B2": {"Vzz_1e21_V_per_m2": -0.33, "asymmetry": 0.73, "Vzz_axis": "at 16° to its shortest bond (to B)", "isotope": "11B", "quadrupole_coupling_size_MHz": 0.326, "highest_NQR_line_MHz": 0.177}, "B3": {"Vzz_1e21_V_per_m2": 0.43, "asymmetry": 0.05, "Vzz_axis": "along a", "isotope": "11B", "quadrupole_coupling_size_MHz": 0.424, "highest_NQR_line_MHz": 0.212}, "B4": {"Vzz_1e21_V_per_m2": 0.22, "asymmetry": 0.26, "Vzz_axis": "along a", "isotope": "11B", "quadrupole_coupling_size_MHz": 0.22, "highest_NQR_line_MHz": 0.111}}}, "structure": {"cell": {"a": 3.233, "b": 14.667, "c": 8.929}, "sites": [["Hf", "4c", 0, 0.2474, 0.25], ["Hf", "8f", 0, 0.1062, 0.5547], ["Co", "4c", 0, 0.0504, 0.25], ["B", "4c", 0, 0.4413, 0.25], ["B", "8f", 0, 0.2737, 0.5332], ["B", "8f", 0, 0.3685, 0.6514], ["B", "8f", 0, 0.4837, 0.5932]], "relaxed_in": "r²SCAN", "starting_structure": "a calculated one from the Alexandria database"}, "ground_state": {"method": "r²SCAN", "program": "dft", "energy_above_hull_meV_per_atom": 94, "magnetic_order": "none"}, "notes_on_the_results": {"notes": ["By Löwdin's projections, B1's p orbital along the axis of Vzz holds 0.88 electrons, and the two across it 0.88 each on average; B2's p orbital along the axis of Vzz holds 0.87 electrons, and the two across it 0.87 each on average; B3's p orbital along the axis of Vzz holds 0.90 electrons, and the two across it 0.87 each on average. These counts move charge from anions to cations, so they compare only between sites with like neighbours, and to about 0.03 electron. In our tests an imbalance of under 0.2 electron followed the gradient poorly.", "At Hf1, Hf2 and Co, a coarser mesh of k-points may change the gradient by up to a quarter, or by 0.04 × 10²¹ V/m² where it is small."]}, "run_times": {"this_property": ["r²SCAN single point with electric field gradients, 2 runs (22 atoms): 31 s (450 k-points) and 43 s (900 k-points) on 16 vCPUs (Intel Xeon).", "r²SCAN single point (22 atoms, 450 k-points): 31 s on 16 vCPUs (Intel Xeon).", "Together these used 28 vCPU-minutes."]}}